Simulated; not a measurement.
{"formula": "Hf9Mo4Co", "space_group": "P6_3/mmc", "property": "relaxed structure and formation energy", "method": {"name": "r²SCAN", "program": "dft", "known_error": "On alloys and other crystals with few anions or none in our tests, it missed measured formation enthalpies by 0.05 eV per atom and volumes by 1.5% on average. Its competing phases and elements may have used any of our builds. Put on one zero, their energies agreed within 0.13 meV per atom in nine of ten, but about one magnetic run in fifty ended in another state."}, "notes": ["A learned potential took the relaxation's first steps, and DFT finished it. No distortion of lower symmetry was looked for, except any that an order of spins or orbitals brings, so the crystal may be unstable against one.", "The values with spin–orbit coupling rest on a further run, with no atom moved. All the others leave it out.", "The hull is built from a list of measured and predicted phases of these elements, in the same method. Most of those were relaxed by a learned potential and then loosely by DFT, which in a few left the potential's cell as it was.", "In our tests the cohesive energies of 22 transition metals missed by 0.4 eV per atom on average, and a compound carries its elements' errors in proportion.", "The states at the Fermi level are averaged over about 0.1 eV.", "A label such as Hf1 counts that element's sites, in the structure's order.", "The formation energy is relative to hcp Hf, bcc Mo and ferromagnetic fcc Co (lower in r²SCAN than its usual form).", "Our list of phases has no other structure of this formula, so none was compared.", "r²SCAN puts the magnetic metals Cr, Fe and Co too low in energy beside many of their compounds, so one that has been made can seem unstable, most of all where that element is among its competing phases. In our tests, the formation energies of CoSb, Co₂P, Zr₂Co, HfCo₂, FeGe, FeSi and Cr₃Si lay about 0.1 to 0.2 eV per atom above measured ones, but those of Pt's alloys with Cr or Fe (CrPt₃, FePt, FePt₃ and Fe₃Pt) lay about as far below."], "values": {"formation_energy_eV_per_atom": -0.148, "energy_above_hull_meV_per_atom": 0, "cohesive_energy_eV_per_atom": 6.18, "band_gap_eV": 0.0, "states_at_fermi_level_per_eV_per_atom": 0.87, "unenhanced_sommerfeld_coefficient_mJ_per_K2_per_mol_of_atoms": 2.04, "density_g_per_cm3": 12.48, "volume_Å3_per_atom": 19.47, "magnetic_order": "none", "formation_energy_with_spin_orbit_eV_per_atom": -0.154, "band_gap_with_spin_orbit_eV": 0.0, "states_at_fermi_level_with_spin_orbit_per_eV_per_atom": 0.86, "dimensions_of_bonding": 3, "is_polar": false, "nearest_neighbours_Å": {"Hf–Co": 2.54, "Mo–Mo": 2.68, "Hf–Mo": 2.89}, "neighbours": {"Hf1": "2 Mo at 2.89 Å, 1 Co at 3.13 Å and 10 Hf (4 at 3.18, 4 at 3.23 and 2 at 3.24 Å)", "Hf2": "1 Co at 2.54 Å, 4 Mo (1 at 2.93, 1 at 3.07 and 2 at 3.08 Å) and 9 Hf at 3.18 to 3.41 Å", "Mo1": "6 Mo at 2.68 Å and 6 Hf at 3.07 Å [icosahedron]", "Mo2": "4 Mo (2 at 2.68 and 2 at 2.89 Å) and 8 Hf (2 at 2.89, 2 at 2.93 and 4 at 3.08 Å) [icosahedron]", "Co": "9 Hf (6 at 2.54 and 3 at 3.13 Å)"}, "lowest_mixture_of_other_formulas": [{"formula": "HfMo2", "space_group": "Fd-3m", "share_of_atoms": 0.429, "formation_energy_eV_per_atom": -0.166, "structure_is_from": "the Materials Project"}, {"formula": "Hf", "share_of_atoms": 0.429}, {"formula": "HfCo", "space_group": "Pm-3m", "share_of_atoms": 0.143, "formation_energy_eV_per_atom": -0.412, "structure_is_from": "the Materials Project"}], "energy_above_that_mixture_meV_per_atom": -18}, "structure": {"cell": {"a": 8.665, "c": 8.383}, "sites": [["Hf", "6h", 0.5421, 0.0842, 0.25], ["Hf", "12k", 0.202, 0.404, 0.0592], ["Mo", "2a", 0, 0, 0], ["Mo", "6h", 0.8888, 0.7776, 0.25], ["Co", "2c", "1/3", "2/3", 0.25]], "relaxed_in": "r²SCAN", "before_relaxation": {"source": "a calculated one from the Materials Project", "space_group": "P6_3/mmc", "cell": {"a": 8.657, "c": 8.369}, "sites": [["Hf", "6h", 0.5421, 0.0842, 0.25], ["Hf", "12k", 0.2021, 0.4042, 0.0592], ["Mo", "2a", 0, 0, 0], ["Mo", "6h", 0.8887, 0.7774, 0.25], ["Co", "2c", "1/3", "2/3", 0.25]]}}, "notes_on_the_results": {"notes": ["The relaxed crystal is itself among the listed phases, one from the Materials Project, and the Materials Project or the COD lists a sample in its space group.", "No lower state came from starting with parallel or opposed spins."]}, "run_times": {"relaxation_and_ground_state": ["The learned potential PET-OMat, first guess at the structure, which DFT may not use (28 atoms): 8 s on 4 vCPUs (Intel Xeon).", "r²SCAN single point, 3 runs (28 atoms): from 32 s (80 k-points, light settings) to 65 s (3×3×3 k-mesh, spin-polarised) on 4 vCPUs (AMD EPYC), summing to 2.3 min.", "r²SCAN single point, 13 runs: from 22 s (28 atoms, 80 k-points, spin-polarised, light settings) to 2.3 min (56 atoms, 48 k-points, spin-polarised, light settings) on 16 vCPUs (AMD EPYC), summing to 9.6 min.", "r²SCAN relaxation (28 atoms, 5×5×5 k-mesh, 4 steps): 33 s on 16 vCPUs (AMD EPYC).", "r²SCAN single point with band energies (28 atoms, 5×5×5 k-mesh, bands at 58 k-points): 47 s on 16 vCPUs (AMD EPYC).", "r²SCAN single point with density of states (28 atoms, 4×4×4 k-mesh, 8×8×8 k-mesh for the density of states): 40 s on 16 vCPUs (AMD EPYC).", "r²SCAN+SOC single point with density of states (28 atoms, 4×4×4 k-mesh, 8×8×8 k-mesh for the density of states): 2.6 min on 16 vCPUs (AMD EPYC).", "Together these used 3.9 vCPU-hours."]}}